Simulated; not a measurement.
{"formula": "Cu3ReBr2F6", "space_group": "C2/m", "property": "relaxed structure and formation energy", "method": {"name": "r²SCAN", "program": "dft", "known_error": "On oxides and halides in our tests, it missed measured formation enthalpies by 0.07 eV per atom and volumes by 1% on average. Its competing phases and elements may have used any of our builds. Put on one zero, their energies agreed within 0.13 meV per atom in nine of ten, but about one magnetic run in fifty ended in another state."}, "notes": ["DFT took every step of the relaxation. No distortion of lower symmetry was looked for, except any that an order of spins or orbitals brings, so the crystal may be unstable against one.", "The values with spin–orbit coupling rest on a further run, with no atom moved and the spins started along c. All the others leave it out.", "The hull is built from a list of measured and predicted phases of these elements, in the same method. Most of those were relaxed by a learned potential and then loosely by DFT, which in a few left the potential's cell as it was.", "In our tests the cohesive energies of 22 transition metals missed by 0.4 eV per atom on average, and a compound carries its elements' errors in proportion.", "The states at the Fermi level are averaged over about 0.1 eV.", "A label such as Cu1 counts that element's sites, in the structure's order.", "The formation energy is relative to fcc Cu, hcp Re, solid Br₂ and F₂ molecules.", "Our list of phases has no other structure of this formula, so none was compared.", "r²SCAN binds monovalent Cu in halides too weakly against divalent Cu and the metal, by 0.3 to 0.5 eV for each Cu atom in our tests against measurement. So it makes the real CuCl, CuBr and CuI unstable, and halides with less Cu too stable.", "Without a U, r²SCAN can turn an insulating oxide or halide with moments into a metal.", "The magnetic orders were compared without spin–orbit coupling, which is strong on Re, and can change which is lowest.", "r²SCAN can give a metal moments that are too large, or that the real one lacks, and can choose the wrong order."], "structure": {"cell": {"a": 15.171, "b": 5.682, "c": 4.915, "beta": 96.04}, "sites": [["Cu", "2a", 0, 0, 0], ["Cu", "4f", 0.25, 0.25, 0.5], ["Re", "2d", 0, 0.5, 0.5], ["Br", "4i", 0.1904, 0, 0.1687], ["F", "4i", 0.3864, 0, 0.6393], ["F", "8j", 0.0416, 0.2502, 0.7559]], "relaxed_in": "r²SCAN", "before_relaxation": {"source": "a calculated one from the Alexandria database", "space_group": "C2/m", "cell": {"a": 14.925, "b": 5.855, "c": 4.911, "beta": 94.75}, "sites": [["Cu", "2a", 0, 0, 0], ["Cu", "4f", 0.25, 0.25, 0.5], ["Re", "2d", 0, 0.5, 0.5], ["Br", "4i", 0.1907, 0, 0.1755], ["F", "4i", 0.3874, 0, 0.6669], ["F", "8j", 0.0462, 0.2552, 0.7488]]}}, "values": {"formation_energy_eV_per_atom": -1.487, "energy_above_hull_meV_per_atom": 46, "cohesive_energy_eV_per_atom": 3.75, "band_gap_eV": 0.0, "states_at_fermi_level_per_eV_per_atom": 0.35, "unenhanced_sommerfeld_coefficient_mJ_per_K2_per_mol_of_atoms": 0.83, "density_g_per_cm3": 5.13, "volume_Å3_per_atom": 17.55, "magnetic_order": "ferrimagnetic", "kind_of_order_is_decided_in_this_method": true, "net_moment_μB_per_formula_unit": 2.0, "formation_energy_with_spin_orbit_eV_per_atom": -1.482, "band_gap_with_spin_orbit_eV": 0.0, "states_at_fermi_level_with_spin_orbit_per_eV_per_atom": 0.35, "dimensions_of_bonding": 3, "is_polar": false, "nearest_neighbours_Å": {"Re–F": 1.92, "Cu–F": 2.0, "Cu–Br": 2.28}, "neighbours": {"Cu1": "4 F at 2.00 Å and 2 Br at 2.92 Å [CuF₄Br₂ octahedron, angles 79 to 101°]", "Cu2": "2 Br at 2.28 Å (180° apart), 2 F at 2.54 Å and 2 Cu at 2.84 Å", "Re": "6 F (2 at 1.92 and 4 at 1.96 Å) [ReF₆ octahedron, angles 87 to 93°]", "Br": "3 Cu (2 at 2.28 and 1 at 2.92 Å, the nearest two 77° apart)", "F1": "1 Re at 1.92 Å and 2 Cu at 2.54 Å", "F2": "1 Re at 1.96 Å and 1 Cu at 2.00 Å (Re–F–Cu 143°)"}, "shortest_distances_of_other_pairs_Å": {"Cu–Re": 3.76}, "lowest_mixture_of_other_formulas": [{"formula": "ReF4", "space_group": "P-1", "share_of_atoms": 0.417, "formation_energy_eV_per_atom": -2.279, "structure_is_from": "our own calculations"}, {"formula": "Cu3Br4", "space_group": "P-43m", "share_of_atoms": 0.292, "formation_energy_eV_per_atom": -0.432, "structure_is_from": "OQMD"}, {"formula": "CuF2", "space_group": "P2_1/c", "share_of_atoms": 0.25, "formation_energy_eV_per_atom": -1.833, "structure_is_from": "the Materials Project"}, {"formula": "Cu", "share_of_atoms": 0.042}], "energy_above_that_mixture_meV_per_atom": 46, "lower_form_from_a_second_start": {"space_group": "P-1", "cell": {"a": 5.075, "b": 5.397, "c": 8.449, "alpha": 73.99, "beta": 78.5, "gamma": 89.93}, "sites": [["Cu", "1a", 0, 0, 0], ["Cu", "1c", 0, 0.5, 0], ["Cu", "1f", 0.5, 0, 0.5], ["Re", "1g", 0, 0.5, 0.5], ["Br", "2i", 0.34, 0.8081, 0.8659], ["F", "2i", 0.0376, 0.3682, 0.7303], ["F", "2i", 0.1935, 0.2139, 0.4427], ["F", "2i", 0.3372, 0.7107, 0.4449]]}}, "notes_on_the_results": {"notes": ["Through its 2 Br and 4 F, Cu1 shares corners with 4 Cu (Cu–Br–Cu 121°) and 4 Re. Through its 2 Br and 2 F, Cu2 shares edges with 2 Cu, and corners with 2 Cu (Cu–Br–Cu 121°) and 2 Re. Through its 6 F, Re shares corners with 8 Cu.", "Started from a learned potential's guess instead, DFT relaxes the crystal into another form, with space group P-1 and 18.14 Å³ per atom, which is 5 meV per atom lower. That form is ferrimagnetic, with moments of up to 1.33 μB within atomic spheres.", "Neighbours in that form: Cu1 and Cu2 have 2 Br at 2.28 Å (180° apart), 2 F at 2.54 to 2.55 Å and 2 Cu at 2.70 Å. Cu3 has 4 F (2 at 1.97 and 2 at 1.99 Å) and 2 Br at 2.92 Å [CuF₄Br₂ octahedron, angles 78 to 102°]. Re has 6 F (2 at 1.93, 2 at 1.95 and 2 at 1.96 Å) [ReF₆ octahedron]. Br has 3 Cu (2 at 2.28 and 1 at 2.92 Å, the nearest two 73° apart). F1 has 1 Re at 1.93 Å and 2 Cu at 2.54 and 2.55 Å. F2 and F3 have 1 Re at 1.95 to 1.96 Å and 1 Cu at 1.97 to 1.99 Å (Re–F–Cu 140 to 141°). The shortest Cu–Re distance is 3.70 Å.", "The other values and the later notes are of the crystal, and not of that form.", "Its Fermi level lies about 0.2 eV below a gap of about 1.6 eV, with 1 hole between them for every 12 atoms."]}, "run_times": {"relaxation_and_ground_state": ["The learned potential PET-MAD, first guess at the structure, which DFT may not use (12 atoms): 19 s on 4 vCPUs (AMD EPYC).", "r²SCAN single point, 26 runs (12 atoms): from 14 s (48 k-points, spin-polarised) to 36 s (98 k-points, spin-polarised, light settings) on 4 vCPUs (Intel Xeon), summing to 11 min.", "r²SCAN single point, 31 runs (spin-polarised): from 5 s (12 atoms, 90 k-points, light settings) to 5.8 min (48 atoms, 135 k-points) on 16 vCPUs, summing to 24 min.", "r²SCAN relaxation, 21 runs (spin-polarised): from 13 s (12 atoms, 75 k-points, 5 steps) to 10 min (48 atoms, 50 k-points, 10 steps) on 16 vCPUs, summing to 49 min.", "r²SCAN single point with band energies, 2 runs (12 atoms, 480 k-points, spin-polarised): 59 s (bands at 316 k-points) and 86 s (bands at 36 k-points) on 16 vCPUs (Intel Xeon).", "r²SCAN single point with density of states (12 atoms, 90 k-points, 720-point k-mesh for the density of states, spin-polarised): 14 s on 16 vCPUs (Intel Xeon).", "r²SCAN+SOC single point with density of states (12 atoms, 90 k-points, 720-point k-mesh for the density of states): 86 s on 16 vCPUs (Intel Xeon).", "Together these used 21 vCPU-hours."]}}